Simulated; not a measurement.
{"material": "amorphous Si₃₇Sr₃₇Al₂₆ oxide", "nominal_atomic_percent": {"Al": 10.4, "O": 60.0, "Si": 14.8, "Sr": 14.8}, "how_its_cells_were_made": "The learned potential PET-MAD-S 1.6 cooled 6 melts of about 101 atoms (starting temperature 3900 to 4200 K) at 86 to 92 K/ps, with its pressure corrected to DFT's, to 45% of their starting temperature, and then to 300 K in a few ps. VASP, in r²SCAN+rVV10 without spin, then relaxed each glass's atoms and volume at 0 K. Springs kept the hot anions from pairing. So fast a quench leaves more disorder than a real glass has, and the composition may really crystallise or unmix.", "cell": "Number 2 of 6. One cell's values scatter about the glass's.", "atoms_in_the_cell": {"Al": 10, "O": 60, "Si": 15, "Sr": 15}, "structure": {"method": "A learned potential's quench, last relaxed in r²SCAN+rVV10 by our DFT code.", "cubic_cell_side_angstrom": 11.212, "positions_angstrom": {"Al": [[10.71, 6.02, 3.92], [10.33, 2.98, 10.55], [9.85, 5.51, 1.03], [4.79, 5.25, 4.35], [7.22, 11.14, 7.14], [9.27, 8.82, 3.51], [4.58, 6.29, 7.45], [7.35, 7.21, 0.85], [9.84, 9.29, 0.44], [3.2, 0.28, 1.9]], "O": [[4.58, 10.53, 1.37], [5.29, 8.28, 4.22], [2.31, 10.07, 8.76], [0.77, 10.21, 6.58], [3.65, 7.52, 6.25], [5.14, 9.96, 10.04], [0.17, 8.6, 11.1], [10.37, 5.91, 5.91], [8.67, 3.93, 6.66], [4.26, 5.9, 11.1], [10.02, 9.57, 2.12], [3.43, 8.41, 0.1], [6.0, 7.37, 7.58], [9.72, 10.74, 10.67], [4.67, 2.1, 5.61], [8.23, 5.88, 1.53], [2.27, 2.84, 4.94], [5.02, 5.2, 6.05], [11.14, 3.44, 5.82], [9.72, 3.76, 0.81], [4.43, 3.71, 3.54], [3.56, 6.4, 3.81], [2.98, 1.27, 0.43], [0.43, 1.97, 0.04], [5.95, 3.8, 11.05], [6.22, 5.86, 3.5], [1.69, 10.69, 2.03], [1.08, 5.14, 4.19], [3.05, 0.27, 6.66], [0.32, 7.25, 8.7], [10.8, 3.74, 9.08], [6.76, 6.35, 10.54], [10.37, 0.94, 4.65], [7.67, 8.1, 2.9], [4.02, 2.34, 8.21], [7.27, 0.48, 0.04], [10.36, 6.19, 10.72], [8.51, 8.31, 0.15], [3.58, 7.13, 8.84], [11.09, 6.03, 2.15], [8.52, 10.21, 4.3], [1.05, 1.12, 8.29], [1.69, 2.82, 2.19], [6.83, 9.53, 6.71], [5.61, 0.55, 7.46], [8.11, 1.44, 3.31], [5.99, 8.43, 0.88], [2.4, 3.78, 11.06], [2.56, 8.84, 4.26], [8.0, 11.15, 8.71], [1.78, 6.59, 10.85], [9.06, 1.95, 9.88], [10.56, 7.8, 4.11], [5.24, 5.04, 8.74], [8.56, 7.81, 7.71], [9.51, 4.54, 4.01], [3.64, 1.1, 3.41], [8.1, 0.94, 6.03], [2.05, 4.93, 6.69], [7.51, 7.3, 5.32]], "Si": [[8.49, 0.49, 10.2], [5.6, 5.21, 10.34], [3.72, 2.45, 4.29], [9.78, 4.43, 5.63], [1.87, 2.5, 0.63], [8.8, 0.6, 4.55], [1.4, 4.18, 5.46], [1.68, 11.01, 7.63], [4.25, 1.33, 7.0], [7.29, 7.96, 6.78], [3.73, 7.82, 4.64], [3.3, 7.02, 10.41], [4.79, 9.33, 0.27], [6.65, 7.37, 3.95], [0.34, 7.18, 10.27]], "Sr": [[2.38, 5.13, 1.92], [7.23, 8.75, 9.51], [1.12, 10.9, 10.64], [6.31, 3.55, 7.1], [7.26, 3.78, 2.02], [1.12, 8.4, 2.28], [4.35, 9.37, 7.77], [10.6, 2.57, 2.84], [9.58, 5.75, 8.4], [7.01, 10.58, 2.21], [10.1, 1.82, 7.47], [1.96, 3.63, 8.72], [5.13, 1.44, 10.33], [1.42, 11.15, 4.49], [0.94, 7.68, 6.47]]}}, "density": {"method": "The volume that VASP's r²SCAN+rVV10 gave after the learned potential's quench.", "known_error": "It was 4% from the measured density (root mean square) in 45 oxide glasses and dense films.", "g_per_cm3": 3.49}, "thermal_conductivity": {"method": "Calculated by the harmonic theory of Allen and Feldman, in r²SCAN+rVV10 without spin, by our plane-wave PAW DFT code. That relaxed the cell's atoms again at its volume, to 0.003 eV/Å, and found its force constants by perturbation theory, at 500 eV and Γ. They were interpolated to 4×4×4 wavevectors, with the long-ranged forces of the Born charges. A mode's diffusivity sums its couplings to the others by the heat flux, and we gave that sum's delta function a Gaussian's standard deviation of 1.2 meV, which is four spacings of the lower half of the modes. The modes have Bose–Einstein statistics, and the structure is frozen at every temperature. Anharmonicity, the long free paths of sound waves, any electrons' heat and a film's interfaces are left out.", "known_error": "It usually reads low, and it failed its check on films. For about 55 bulk oxide glasses at room temperature, it gave a median 0.8 of the measured value, and 0.65 to 1.1 for eight in ten. About a quarter of those were measured as diffusivities, which we multiplied by our own heat capacities. For 19 oxide and nitride films the median was 0.8 too, but that range was 0.5 to 1.6, and it predicted the changes between one laboratory's films no better than assuming none. In–Zn and In–Ga–Zn oxides read 0.45 to 0.75, and no oxide of Hf or Zr could be checked. Other temperatures are nearly unchecked, and the cold values can be much lower still, as Si₃N₄'s was at 100 K.", "at_300_k_w_per_m_k": 0.679, "along_x_y_and_z_at_300_k_w_per_m_k": [0.681, 0.684, 0.672], "by_temperature_w_per_m_k": {"100 K": 0.379, "150 K": 0.499, "200 K": 0.58, "250 K": 0.637, "300 K": 0.679, "400 K": 0.735, "500 K": 0.77, "600 K": 0.792}}, "dielectric_response": {"method": "Perturbation theory in r²SCAN+rVV10 by our DFT code, on a shifted 2×2×2 mesh, with the ions' part from the harmonic modes at Γ. One soft mode can dominate that part in a cell.", "known_error": "These weren't themselves checked against measurements. In 356 oxide cells both constants were a median 2% above those of a method in VASP, whose static constant erred by about 25% against measured oxides. That one was 1.6 to 1.8 times too high for five of nine films with much La or Zr, and only 0.4 to 0.6 of the four highest measured constants, those of Nb₂O₅, SrTa₂O₆, LaLuO₃ and a bismuth borate.", "electronic_dielectric_constant": 2.68, "static_dielectric_constant": 9.48, "mean_born_charges_e": {"Al": 2.65, "O": -1.79, "Si": 2.98, "Sr": 2.43}}, "run_times": ["r²SCAN+rVV10 relaxation, perturbation theory with a field and Allen–Feldman sums in our DFT code (100 atoms): 486 s on 16 vCPUs (AMD EPYC)."]}